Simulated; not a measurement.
{"formula": "Ba3IrO6", "space_group": "P4/mnc", "property": "electronic permittivity and Born charges", "method": {"name": "HSE06 perturbation theory, with the ions held, on the structure from r²SCAN, in its magnetic order and averaged over that order's domains", "program": "dft", "known_error": "In our tests of HSE06 on 15 magnetic insulators, beside four in which it gave no value or didn't finish, the electronic permittivity was typically 6% from the measured one, and no crystal's mean error was much over 10%, except in two compounds of Eu, whose values were 20 and 51% too high, but no tested crystal had a moment on a 4d or 5d metal."}, "notes": ["The indices and the reflectance, at normal incidence, hold well below the gap and above the vibrations, and the polarisability is by Clausius and Mossotti's relation. A single permittivity is a mean over directions, and the single index and the reflectance follow from the mean electronic permittivity. The principal indices are listed lowest first, and the birefringence is their spread.", "Tensors have x along a and y in the plane of a and b, and a Born tensor is that of the atom at its site's listed position, with a row for each direction of the field. An element's sites are numbered in the structure's order.", "The values leave out spin–orbit coupling.", "The remaining notes are on the crystal's structure and ground state.", "The magnetic orders were compared without spin–orbit coupling, which is strong on Ir, and can change which is lowest.", "r²SCAN can choose the wrong magnetic order, or give one to a crystal that really has none."], "caution": "Some of these results are doubtful; see the notes after them.", "structure": {"cell": {"a": 6.134, "c": 8.931}, "sites": [["Ba", "2a", 0, 0, 0], ["Ba", "4d", 0, 0.5, 0.25], ["Ir", "2b", 0, 0, 0.5], ["O", "4e", 0, 0, 0.2821], ["O", "8h", 0.2229, 0.3521, 0]], "relaxed_in": "r²SCAN", "starting_structure": "a calculated one from the Alexandria database"}, "values": {"electronic_permittivity": 4.83, "refractive_index": 2.2, "principal_refractive_indices": [2.19, 2.201, 2.201], "birefringence": 0.01, "reflectance_below_the_gap": 0.14, "electronic_polarisability_Å3_per_formula_unit": 22.5, "electronic_permittivity_tensor": [[4.84, 0, 0], [0, 4.84, 0], [0, 0, 4.8]], "born_charges_e": [{"site": "Ba1", "mean": 3.63, "tensor": [[3.55, 0.5, 0], [-0.5, 3.55, 0], [0, 0, 3.79]]}, {"site": "Ba2", "mean": 2.77, "tensor": [[2.65, -0.32, 0], [-0.32, 2.65, 0], [0, 0, 3.02]]}, {"site": "Ir", "mean": 6.82, "tensor": [[6.92, -0.18, 0], [0.18, 6.92, 0], [0, 0, 6.62]]}, {"site": "O1", "mean": -2.65, "tensor": [[-1.68, 0.01, 0], [-0.01, -1.68, 0], [0, 0, -4.6]]}, {"site": "O2", "mean": -2.67, "tensor": [[-3.81, -1.41, 0], [-1.18, -2.4, 0], [0, 0, -1.81]]}]}, "ground_state": {"method": "r²SCAN", "program": "dft", "energy_above_hull_meV_per_atom": 17, "magnetic_order": "antiferromagnetic"}, "notes_on_the_results": {"notes": ["Where the gap without exact exchange is narrow or closed, as it is here, HSE06's electronic permittivity can be far off.", "The structure's stability wasn't tested in HSE06. In r²SCAN a vibration at Γ is imaginary, at 78i cm⁻¹.", "The remaining notes are on the crystal's structure and ground state.", "The crystal lies 17 meV per atom above another structure of this formula, one from OQMD in space group C2/m.", "Without a U, the gap in r²SCAN of a compound with moments on an open d shell can be several times too narrow."]}, "run_times": {"this_property": ["HSE06 single point (40 atoms, 3×3×3 k-mesh, spin-polarised): 1.7 min on 16 vCPUs (AMD EPYC).", "HSE06 DFPT permittivity and Born charges with their ground state (40 atoms, 3×3×3 k-mesh, further k-points of its own for the field's response, spin-polarised): 20 min on 32 vCPUs (AMD EPYC).", "Together these used 11 vCPU-hours."]}}